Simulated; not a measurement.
{"formula": "Na6FeS4", "space_group": "P6_3mc", "property": "relaxed structure and formation energy", "method": {"name": "r²SCAN", "program": "dft", "known_error": "On compounds other than oxides and halides in our tests, it missed measured formation enthalpies by 0.06 eV per atom and volumes by 1.6% on average. Its competing phases and elements may have used one too. Put on one zero, their energies agreed within 0.13 meV per atom in nine of ten, but about one magnetic run in fifty ended in another state."}, "notes": ["A learned potential took the relaxation's first steps, and DFT finished it. No distortion of lower symmetry was looked for, except any that an order of spins or orbitals brings, so the crystal may be unstable against one.", "The hull is built from a list of measured and predicted phases of these elements, in the same method. Most of those were relaxed by a learned potential and then loosely by DFT, which in a few left the potential's cell as it was.", "In our tests the cohesive energies of 22 transition metals missed by 0.4 eV per atom on average, and a compound carries its elements' errors in proportion.", "A label such as Na1 counts that element's sites, in the structure's order.", "The formation energy is relative to bcc Na, ferromagnetic bcc Fe and orthorhombic S₈.", "Our list of phases has no other structure of this formula, so none was compared.", "r²SCAN can choose the wrong magnetic order, or give one to a crystal that really has none."], "caution": "Some of these results are doubtful; see the notes after them.", "structure": {"cell": {"a": 8.895, "c": 6.883}, "sites": [["Na", "6c", 0.1472, 0.8528, 0], ["Na", "6c", 0.4688, 0.5312, 0.3291], ["Fe", "2b", "1/3", "2/3", 0.7098], ["S", "2b", "1/3", "2/3", 0.0548], ["S", "6c", 0.188, 0.812, 0.6052]], "relaxed_in": "r²SCAN", "before_relaxation": {"source": "a calculated one from the Materials Project", "space_group": "P6_3mc", "cell": {"a": 8.947, "c": 6.947}, "sites": [["Na", "6c", 0.1469, 0.8531, 0], ["Na", "6c", 0.4683, 0.5317, 0.3293], ["Fe", "2b", "1/3", "2/3", 0.7134], ["S", "2b", "1/3", "2/3", 0.0526], ["S", "6c", 0.1891, 0.8109, 0.6064]]}}, "values": {"formation_energy_eV_per_atom": -1.15, "energy_above_hull_meV_per_atom": 25, "cohesive_energy_eV_per_atom": 3.24, "band_gap_eV": 0.65, "gap_is_direct": false, "least_direct_gap_eV": 0.73, "density_g_per_cm3": 2.27, "volume_Å3_per_atom": 21.44, "magnetic_order": "ferrimagnetic", "kind_of_order_is_decided_in_this_method": true, "net_moment_μB_per_formula_unit": 0.0, "dimensions_of_bonding": 3, "is_polar": true, "nearest_neighbours_Å": {"Fe–S": 2.35, "Na–S": 2.74}, "neighbours": {"Na1": "4 S (2 at 2.74, 1 at 2.79 and 1 at 2.89 Å) [NaS₄, with angles of 84, 105, 109 and 133°]", "Na2": "6 S at 2.81 to 3.42 Å, 2 Fe at 3.16 and 3.35 Å and 4 Na (2 at 3.19 and 2 at 3.42 Å) [NaS₆ octahedron, uneven bonds, angles 71 to 101°]", "Fe": "4 S (3 at 2.35 and 1 at 2.37 Å) [FeS₄ tetrahedron]", "S1": "1 Fe at 2.37 Å and 9 Na (3 at 2.81, 3 at 2.89 and 3 at 3.42 Å)", "S2": "1 Fe at 2.35 Å and 7 Na at 2.74 to 3.14 Å"}, "lowest_mixture_of_other_formulas": [{"formula": "Na2S", "space_group": "Fm-3m", "share_of_atoms": 0.545, "formation_energy_eV_per_atom": -1.274, "structure_is_from": "the Materials Project"}, {"formula": "Na2FeS2", "space_group": "Ibam", "share_of_atoms": 0.455, "formation_energy_eV_per_atom": -1.056, "structure_is_from": "OQMD"}], "energy_above_that_mixture_meV_per_atom": 25}, "notes_on_the_results": {"notes": ["Through its 4 S, Na1 shares faces with 2 Na, edges with 2 Na and 1 Fe, and corners with 16 Na (Na–S–Na 92 to 152°) and 2 Fe. Through its 6 S, Na2 shares faces with 4 Na and 1 Fe, edges with 6 Na and 1 Fe, and corners with 16 Na (Na–S–Na 123 to 152°) and 1 Fe. Through its 4 S, Fe shares faces with 3 Na, edges with 6 Na, and corners with 9 Na.", "The relaxed crystal is itself among the listed phases, one from the Materials Project, and the Materials Project or the COD lists a sample in its space group.", "Its opposed Fe moments are equal, as in an antiferromagnet, and it counts as ferrimagnetic only because the cell that was calculated lacks the symmetry that relates their sites in the structure that is given.", "A distortion to a lower symmetry strains the crystal by up to 0.5% and shifts atoms by up to 0.07 Å, which is averaged out in the structure that is given.", "The band gap is indirect, from a point near k = (0.2, 0.2, 0) to a point near k = (0.22, 0.22, 0.5). Both edges of the gap belong to the spin of the negative moments. The least direct gap within one spin lies at a point near k = (0.22, 0.2, 0.1). Here k is in the reciprocal axes of the conventional cell.", "Without a U, the gap in r²SCAN of a compound with moments on an open d shell can be several times too narrow."]}, "run_times": {"relaxation_and_ground_state": ["r²SCAN single point (22 atoms, 36 k-points, spin-polarised): 77 s on 4 vCPUs (AMD EPYC).", "r²SCAN single point, 4 runs (22 atoms, spin-polarised): from 31 s (150 k-points, light settings) to 83 s (252 k-points) on 16 vCPUs (AMD EPYC), summing to 3.3 min.", "r²SCAN relaxation (22 atoms, 150 k-points, spin-polarised, 4 steps): 2.2 min on 16 vCPUs (AMD EPYC).", "r²SCAN single point (22 atoms, 150 k-points, light settings): 30 s on 4 vCPUs (AMD EPYC).", "r²SCAN single point, 8 runs (spin-polarised): from 41 s (22 atoms, 96 k-points) to 2.7 min (44 atoms, 108 k-points, light settings) on 16 vCPUs (AMD EPYC), summing to 15 min.", "r²SCAN relaxation, 3 runs (44 atoms, spin-polarised): from 2.1 min (24 k-points, 5 steps) to 3.0 min (45 k-points, 5 steps) on 16 vCPUs (AMD EPYC), summing to 7.4 min.", "r²SCAN single point with band energies, 2 runs (22 atoms, 96 k-points, spin-polarised): 61 s (bands at 48 k-points) and 75 s (bands at 91 k-points) on 16 vCPUs (AMD EPYC).", "Together these used 8.2 vCPU-hours."]}}